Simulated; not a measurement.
{"fragment": "CCHCCHCHO", "formula": "C5H3O", "face": "Ru(0001)", "about": "Part of a network of reactions for the thermal atomic layer deposition of Ru on itself. The slab was cut from the crystal at rev-vdW-DF2's lattice (a = 2.711, c = 4.276 Å), and is 6.4 Å thick, with its lowest 50% of atoms held. In rev-vdW-DF2's tests of this slab with Cl, CO and an adatom, a finer k-mesh than the energies' moved an energy of adsorption by up to 0.01 eV (0.5%), a wider cell (where the site was the same) by 0.01 eV (0.6%), and more held layers by 0.07 eV (3.3%), where the percentages are of those energies' mean size.", "method": "Plane-wave PAW DFT. rev-vdW-DF2 made the structures and vibrations, from starts that learned potentials proposed, and r²SCAN+rVV10, optB88-vdW and RPBE are single points on those structures. optB88-vdW is close kin to rev-vdW-DF2, so their agreement shows little, and RPBE has no dispersion, so it binds large fragments too weakly. A star marks what is adsorbed. Each fragment is alone in its cell on a clean face, where a film that grows is crowded and rough. Energies are electronic, with no zero-point energy unless they say so. The slab is Ru64, with its lowest 32 atoms held, in a cell of 1.02 nm² by 22.5 Å, with a dipole correction. Its k-mesh is 2×2 shifted for structures and 3×3 shifted for energies, which are extrapolated from a Gaussian smearing of 0.2 eV. Each energy had a search for lower electronic states. rev-vdW-DF2's also tested for a magnet, and the other methods have spin only where it found one. Free molecules and solids were relaxed in rev-vdW-DF2 too, in cells and meshes of their own, and each method has one cutoff for them and the slab. Atoms count as bonded within 1.22 times the sum of their covalent radii plus 0.1 Å, and hollows of different stacking aren't told apart. Wavenumbers are with the slab held still, so by the reduced mass the stretch of a bond to one of its atoms is too low, by up to about half where that atom is much the lighter.", "search": "The learned potential PET-MAD relaxed 64 starts, which were made by docking it at random sites. It then tried 32 changes to the lowest. Another learned potential relaxed 96 more starts. DFT relaxed 5 of the proposed structures.", "known_errors": ["Against 9 binding energies of H, O and small molecules on Ru, Rh and Ir, derived from measurements, the mean absolute error was 0.33 eV (29% of the mean size) in rev-vdW-DF2, 0.49 (43%) in r²SCAN+rVV10, 0.33 (29%) in optB88-vdW and 0.29 (25%) in RPBE. In rev-vdW-DF2, all of them were too strong. RPBE's error is mostly that of NH₃ and two alkanes, which it binds too weakly or not at all. In rev-vdW-DF2, 7 differences between them of over 0.2 eV (0.61 on average) were 25% off, and 100% had the right sign. So rev-vdW-DF2 missed our pass mark (0.2 eV and 25%, with differences under 50% off and 85% right in sign). Trends between faces are barely tested. No measured case had a halogen, a precursor or a large ligand, or was on Mo or a compound.", "A random 75 early fragments were searched again, about three times as hard and from another seed. In rev-vdW-DF2 that found a state over 0.1 eV lower (3% of a mean formation energy) in 6 of them, by at most 0.8 eV. The larger ones among them had had about 50 to 65 starts on PET-MAD, where later ones have 112."], "first_starts_that_became_something_else_on_PET-MAD": {"cyclo[CCHCCHCHO]*": 1}, "formation_energy_eV": {"reaction": "5 CH4(g) + H2O(g) → CCHCCHCHO* + 9.5 H2(g)", "rev-vdW-DF2": 4.55, "r²SCAN+rVV10": 5.05, "optB88-vdW": 4.66, "RPBE": 6.73, "range": "2.18 eV, 42% of their mean size (0.50 eV without RPBE)", "signs": "agree"}, "in_rev-vdW-DF2": {"bonded": "C to 3 Ru; C to 1 Ru (×3); C to 2 Ru; O to 1 Ru", "bonds_to_the_slab_Å": {"C1–Ru(s)": [2.0, 2.02, 2.09], "C2–Ru(s)": [2.19], "C4–Ru(s)": [2.1, 2.27], "C5–Ru(s)": [2.23], "C7–Ru(s)": [2.5], "O9–Ru(s)": [2.03]}, "own_bonds_Å": {"C1–C2": 1.44, "C2–H3": 1.1, "C2–C4": 1.45, "C4–C5": 1.46, "C5–H6": 1.1, "C5–C7": 1.43, "C7–H8": 1.11, "C7–O9": 1.31}, "bader_charge_e": -1.23, "bader_charges_e": {"C1": -0.5, "C2": -0.08, "H3": 0.06, "C4": -0.25, "C5": -0.12, "H6": 0.05, "C7": 0.62, "H8": 0.05, "O9": -1.05}, "work_function_eV": {"clean": 5.3, "with_it": 4.89}, "d_band_centre_of_the_bonded_atoms_when_clean_eV": -1.46, "largest_move_of_a_slab_atom_Å": 0.14, "wavenumbers_cm-1": "106 161 208 251 323 379 427 431 462 490 537 586 712 780 825 863 961 1101 1116 1148 1246 1270 1362 1387 2908 3000 3001", "poses_and_their_eV_above_it_on_the_structures_mesh": [["C to 3 Ru; C to 1 Ru (×3); C to 2 Ru; O to 1 Ru", 0.0], ["C to 3 Ru; C to 1 Ru (×3); C to 2 Ru; O to 1 Ru", 0.03], ["C to 3 Ru (×2); C to 1 Ru (×2); C to 2 Ru; H to 1 Ru; O to 1 Ru", 0.09], ["C to 3 Ru; C to 1 Ru (×2); O to 1 Ru", 0.83]], "structure_Å": "C1 0.00 0.00 1.25; C2 -0.29 1.13 2.09; H3 0.38 1.42 2.91; C4 -1.38 1.99 1.69; C5 -1.39 3.36 2.20; H6 -0.53 3.71 2.79; C7 -2.54 4.21 2.22; H8 -2.39 5.22 2.65; O9 -3.78 3.82 2.04; Ru(s) -1.38 -0.80 0.05; Ru(s) 1.48 -0.76 0.10; Ru(s) 0.11 1.67 0.00; Ru(s) -2.64 1.58 0.07; Ru(s) -1.28 4.01 0.08; Ru(s) -4.00 3.97 0.02"}, "run_times": ["a search for a fragment's poses with the learned potential PET-MAD (73 atoms): 220 s on 16 vCPUs (AMD EPYC).", "relaxations with a learned potential, and not DFT (73 atoms): 16 s on one shared H100.", "rev-vdW-DF2 relaxation of a slab, 6 runs (64 to 73 atoms): 29 to 104 s each on 16 vCPUs (AMD EPYC).", "rev-vdW-DF2 single point on a slab, with a search for lower electronic states, 4 runs (64 to 73 atoms): 16 to 310 s each on 16 vCPUs (AMD EPYC).", "r²SCAN+rVV10 single point on a slab, with a search for lower electronic states, 2 runs (64 to 73 atoms): 121 to 130 s each on 16 vCPUs (AMD EPYC).", "optB88-vdW single point on a slab, with a search for lower electronic states, 2 runs (64 to 73 atoms): 32 to 43 s each on 16 vCPUs (AMD EPYC).", "RPBE single point on a slab, with a search for lower electronic states, 2 runs (64 to 73 atoms): 24 to 33 s each on 16 vCPUs (AMD EPYC).", "rev-vdW-DF2 force constants of an adsorbate by finite differences in the DFT code, 2 runs (73 atoms): 291 to 381 s each on 16 vCPUs (AMD EPYC)."]}